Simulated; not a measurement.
{"formula": "ZrZn2", "space_group": "Fd-3m", "property": "a calculation that gave no result", "of": "relaxed structure and ground state", "method": {"name": "AM05", "program": "VASP 6.6.1", "in_general": "The crystal is relaxed with density functional theory in VASP, a plane-wave PAW code, using AM05, a GGA functional, with spin. DFT starts from a learned potential's guess (PET-MAD or PET-OMat) where that lies near the starting structure, and from the starting structure too where the guess goes far. A few collinear magnetic orders are tried wherever a moment survives, and the relaxation keeps the starting symmetry unless such an order lowers it. All this is at 0 K, for perfectly ordered crystals, without zero-point energy, spin–orbit coupling, a Hubbard U or long-range dispersion forces. VASP gives the energies, forces and stresses, and our own optimiser moves the atoms and the cell, with the stress corrected for the finite cutoff."}, "notes": ["Its times may leave out other runs that it had begun."], "structure": {"relaxed_in": null, "starting_structure": "a measured one from the Crystallography Open Database", "before_relaxation": {"space_group": "Fd-3m", "origin_choice": 2, "cell": {"a": 7.397}, "sites": [["Zr", "8a", 0.125, 0.125, 0.125], ["Zn", "16d", 0.5, 0.5, 0.5]]}}, "notes_on_the_results": {"notes": ["The electrons did not reach self-consistency."]}, "run_times": {"this_calculation": ["VASP, AM05 single point, with its SCF unconverged, 2 runs (6 atoms, 4×4×4 k-mesh, spin-polarised, light settings): 6.7 to 17 min each on 16 vCPUs (Intel Xeon).", "VASP, check of an input that wasn't run, unfinished: 2 s on 16 vCPUs (AMD EPYC).", "Together these used 6.2 vCPU-hours."]}}